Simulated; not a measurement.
{"formula": "Na4BaP2", "space_group": "R-3m", "property": "Bader charges", "method": {"name": "r²SCAN+rVV10, with Bader's analysis of the density", "program": "our DFT code", "known_error": "In our tests on over 100 crystals, our DFT code's and VASP's mean charges of an element differed by 0.01 e in the median, and by about 0.3 e at most, in perchlorates, where our DFT code's match a calculation with all the electrons."}, "notes": ["A Bader charge is not an oxidation state: in a salt it's usually smaller, and in an alloy it also counts how the atoms share the space.", "Our own script averages the atoms' charges, and gives any maximum of the density on a bond between two like atoms of a non-metal or metalloid to those atoms.", "The remaining notes are on the crystal's structure and ground state.", "The gap in r²SCAN+rVV10 is typically 20 to 30% too narrow, by our tests."], "values": {"mean_charges_e": {"Na": 0.77, "Ba": 1.29, "P": -2.18}, "mean_basin_volumes_Å3": {"Na": 10.9, "Ba": 30.3, "P": 50.5}}, "structure": {"cell": {"a": 4.869, "c": 25.548}, "sites": [["Na", "6c", 0, 0, 0.1384], ["Na", "6c", 0, 0, 0.4193], ["Ba", "3a", 0, 0, 0], ["P", "6c", 0, 0, 0.2528]], "relaxed_in": "r²SCAN+rVV10", "starting_structure": "a calculated one, made by putting other elements into a structure from the Materials Project or the Crystallography Open Database and relaxing it with the learned potential PET-OMat"}, "ground_state": {"method": "r²SCAN+rVV10", "program": "our DFT code", "energy_above_hull_meV_per_atom": 19, "magnetic_order": "none"}, "run_times": {"this_property": ["Our DFT code, r²SCAN+rVV10 single point with Bader charges (7 atoms, 256 k-points): 17 s on 4 vCPUs (Intel Xeon)."]}}